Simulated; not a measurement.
{"formula": "FeNbTe2", "space_group": "Pmna", "property": "electric field gradients and quadrupole couplings", "method": {"name": "r²SCAN+rVV10", "program": "dft", "known_error": "In our tests on 74 crystals, none a known magnet or with a U, 83 quadrupole couplings lay typically 10% from the measured ones, but small ones can be far off, and in four salts with nearly degenerate d orbitals Fe's Mössbauer splittings were mostly 1.6 to 3 times too large."}, "notes": ["The gradients are for atoms at rest. Vzz is the tensor's principal value of largest size. A coupling is the size of eQVzz/h, for the isotope's tabulated quadrupole moment Q (Stone, IAEA, INDC(NDS)-0833, 2021). A site's number counts its element's sites in the structure's order.", "Spin–orbit coupling is left out, which can move the gradients at and beside Te. In our tests it moved some heavy elements' by next to nothing, and Bi's in Bi₂Se₃ by over half.", "The gradients are those of the magnetic state, whose order, uneven filling of the orbitals or slight distortion can give a site a gradient or an asymmetry that the structure's symmetry forbids. Where it makes a site's atoms differ, the largest is given. An NQR line leaves out the hyperfine field of that order, which would split it.", "The remaining notes are on the crystal's structure and ground state.", "A measured crystal that otherwise matches it is reported with a distortion to a lower symmetry, which the calculated one lacks.", "r²SCAN+rVV10 can give a metal moments that are too large, or that the real one lacks, and can choose the wrong order.", "r²SCAN puts the magnetic metals Cr, Fe and Co too low in energy beside many of their compounds, so this crystal's energy above the hull may be too high."], "caution": "Some of these results are doubtful; see the notes after them.", "structure": {"cell": {"a": 8.044, "b": 7.4, "c": 6.338}, "sites": [["Fe", "4h", 0, 0.1149, 0.1346], ["Nb", "4e", 0.2968, 0, 0], ["Te", "4g", 0.25, 0.3163, 0.25], ["Te", "4h", 0, 0.2262, 0.7428]], "relaxed_in": "r²SCAN+rVV10", "starting_structure": "a calculated one from the Materials Project"}, "values": {"sites": {"Fe": {"Vzz_1e21_V_per_m2": 6.71, "asymmetry": 0.36}, "Nb": {"Vzz_1e21_V_per_m2": 7.58, "asymmetry": 0.21, "Vzz_axis": "at 86° to its shortest bond (to Fe)", "isotope": "93Nb", "quadrupole_coupling_size_MHz": 58.7, "highest_NQR_line_MHz": 9.74}, "Te1": {"Vzz_1e21_V_per_m2": 11.0, "asymmetry": 0.24}, "Te2": {"Vzz_1e21_V_per_m2": 17.3, "asymmetry": 0.74}}}, "ground_state": {"method": "r²SCAN+rVV10", "program": "dft", "energy_above_hull_meV_per_atom": 63, "magnetic_order": "ferrimagnetic", "kind_of_order_is_decided_in_this_method": false}, "notes_on_the_results": {"notes": ["By Löwdin's projections, Nb's d orbitals hold 4.45 electrons, and dxy + dx²−y² − (dxz + dyz)/2 − dz² is +0.16, with z along the axis of Vzz. These counts move charge from anions to cations, so they compare only between sites with like neighbours, and to about 0.03 electron. A positive imbalance makes Vzz more positive, but uneven p orbitals, which aren't counted, often outweigh it.", "At Fe, Te1 and Te2, a coarser mesh of k-points may change the gradient by up to a quarter, or by 0.04 × 10²¹ V/m² where it is small.", "The remaining notes are on the crystal's structure and ground state.", "Another structure of this formula, a measured one (COD 7132970) in space group P2_1/c, lies 13 meV per atom below the crystal.", "The magnetic order is undecided, since the lowest states are too close to rank with confidence."]}, "run_times": {"this_property": ["r²SCAN+rVV10 single point with electric field gradients, 2 runs (16 atoms, spin-polarised): 58 s (240 k-points) and 1.9 min (504 k-points) on 16 vCPUs (AMD EPYC).", "r²SCAN+rVV10 single point (16 atoms, 240 k-points, spin-polarised): 78 s on 16 vCPUs (AMD EPYC).", "Together these used 66 vCPU-minutes."]}}